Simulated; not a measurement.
{"formula": "Cs2HgB9Se9", "space_group": "P-1", "property": "electric field gradients and quadrupole couplings", "method": {"name": "r²SCAN", "program": "dft", "known_error": "These runs use's own PAW data, which differ from the ground state's."}, "notes": ["The gradients are for atoms at rest. Vzz is the tensor's principal value of largest size. A coupling is the size of eQVzz/h, for the isotope's tabulated quadrupole moment Q (Stone, IAEA, INDC(NDS)-0833, 2021). A site's number counts its element's sites in the structure's order.", "Spin–orbit coupling is left out, which can move the gradients at and beside Hg. In our tests it moved some heavy elements' by next to nothing, and Bi's in Bi₂Se₃ by over half.", "We haven't compared a gradient at Hg with measurement, so the known error doesn't cover it.", "The remaining notes are on the crystal's structure and ground state.", "The gap in r²SCAN is typically 20 to 30% too narrow, by our tests."], "caution": "Some of these results are doubtful; see the notes after them.", "values": {"sites": {"Cs1": {"Vzz_1e21_V_per_m2": -2.37, "asymmetry": 0.91, "isotope": "133Cs", "quadrupole_coupling_size_MHz": 0.197, "highest_NQR_line_MHz": 0.038}, "Cs2": {"Vzz_1e21_V_per_m2": 1.46, "asymmetry": 0.82, "isotope": "133Cs", "quadrupole_coupling_size_MHz": 0.121, "highest_NQR_line_MHz": 0.024}, "Hg": {"Vzz_1e21_V_per_m2": 58.4, "asymmetry": 0.29, "Vzz_axis": "at 89° to its shortest bond (to Se)", "isotope": "201Hg", "quadrupole_coupling_size_MHz": 547, "highest_NQR_line_MHz": 277}, "B1": {"Vzz_1e21_V_per_m2": 2.17, "asymmetry": 0.28, "isotope": "11B", "quadrupole_coupling_size_MHz": 2.13, "highest_NQR_line_MHz": 1.08}, "B2": {"Vzz_1e21_V_per_m2": 2.16, "asymmetry": 0.3, "isotope": "11B", "quadrupole_coupling_size_MHz": 2.12, "highest_NQR_line_MHz": 1.07}, "B3": {"Vzz_1e21_V_per_m2": 0.27, "asymmetry": 0.17, "isotope": "11B", "quadrupole_coupling_size_MHz": 0.262, "highest_NQR_line_MHz": 0.132}, "B4": {"Vzz_1e21_V_per_m2": 0.28, "asymmetry": 0.13, "isotope": "11B", "quadrupole_coupling_size_MHz": 0.278, "highest_NQR_line_MHz": 0.139}, "B5": {"Vzz_1e21_V_per_m2": 0.39, "asymmetry": 0.43, "isotope": "11B", "quadrupole_coupling_size_MHz": 0.384, "highest_NQR_line_MHz": 0.198}, "B6": {"Vzz_1e21_V_per_m2": 0.35, "asymmetry": 0.23, "isotope": "11B", "quadrupole_coupling_size_MHz": 0.341, "highest_NQR_line_MHz": 0.172}, "B7": {"Vzz_1e21_V_per_m2": 2.11, "asymmetry": 0.27, "isotope": "11B", "quadrupole_coupling_size_MHz": 2.07, "highest_NQR_line_MHz": 1.05}, "B8": {"Vzz_1e21_V_per_m2": 0.34, "asymmetry": 0.43, "isotope": "11B", "quadrupole_coupling_size_MHz": 0.33, "highest_NQR_line_MHz": 0.17}, "B9": {"Vzz_1e21_V_per_m2": 0.3, "asymmetry": 0.51, "isotope": "11B", "quadrupole_coupling_size_MHz": 0.297, "highest_NQR_line_MHz": 0.155}, "Se1": {"Vzz_1e21_V_per_m2": -22.2, "asymmetry": 0.78}, "Se2": {"Vzz_1e21_V_per_m2": -22.2, "asymmetry": 0.77}, "Se3": {"Vzz_1e21_V_per_m2": 26.1, "asymmetry": 0.97}, "Se4": {"Vzz_1e21_V_per_m2": 25.8, "asymmetry": 0.97}, "Se5": {"Vzz_1e21_V_per_m2": -26.2, "asymmetry": 0.96}, "Se6": {"Vzz_1e21_V_per_m2": -25.7, "asymmetry": 0.96}, "Se7": {"Vzz_1e21_V_per_m2": -23.0, "asymmetry": 0.72}, "Se8": {"Vzz_1e21_V_per_m2": -26.4, "asymmetry": 0.95}, "Se9": {"Vzz_1e21_V_per_m2": -25.9, "asymmetry": 0.98}}}, "structure": {"cell": {"a": 10.106, "b": 10.971, "c": 11.26, "alpha": 101.94, "beta": 90.06, "gamma": 116.28}, "sites": [["Cs", "2i", 0.1824, 0.3475, 0.0186], ["Cs", "2i", 0.2074, 0.8319, 0.496], ["Hg", "2i", 0.3251, 0.3132, 0.5841], ["B", "2i", 0.255, 0.0906, 0.2813], ["B", "2i", 0.2561, 0.5838, 0.7906], ["B", "2i", 0.3406, 0.8773, 0.9134], ["B", "2i", 0.3405, 0.0069, 0.0387], ["B", "2i", 0.3835, 0.8738, 0.0655], ["B", "2i", 0.4214, 0.0562, 0.9046], ["B", "2i", 0.4378, 0.7285, 0.2372], ["B", "2i", 0.4874, 0.0475, 0.1494], ["B", "2i", 0.4875, 0.8397, 0.9491], ["Se", "2i", 0.1357, 0.128, 0.4032], ["Se", "2i", 0.1383, 0.3959, 0.6962], ["Se", "2i", 0.1666, 0.0247, 0.1104], ["Se", "2i", 0.1682, 0.7143, 0.8069], ["Se", "2i", 0.2656, 0.7257, 0.1543], ["Se", "2i", 0.3598, 0.1431, 0.7889], ["Se", "2i", 0.4011, 0.6034, 0.345], ["Se", "2i", 0.4506, 0.1064, 0.3216], ["Se", "2i", 0.4502, 0.6434, 0.8763]], "relaxed_in": "r²SCAN", "starting_structure": "a measured one from the Crystallography Open Database"}, "ground_state": {"method": "r²SCAN", "program": "dft", "energy_above_hull_meV_per_atom": 0, "magnetic_order": "none"}, "notes_on_the_results": {"notes": ["Where the asymmetry is near 1, Vzz's sign and axis say little.", "The remaining notes are on the crystal's structure and ground state.", "Its volume ends 5% larger than in the measured structure from which it began, which is beyond the usual error."]}, "run_times": {"this_property": ["r²SCAN single point with electric field gradients (42 atoms, 48 k-points): 22 s on 16 vCPUs (AMD EPYC)."]}}